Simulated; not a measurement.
{"title": "The resistivity that dilute Cl adds to Al3Li", "method": "Plane-wave PAW DFT in our DFT code, at 570 eV with a Fermi–Dirac smearing of 0.1 eV. In a small cell of 64 sites, r²SCAN relaxed each defect from one or more shaken starts with no symmetry, and the lowest end was searched for lower electronic and magnetic states in each functional but LAK, which is run without spin, and only where r²SCAN finds no moment. A moment that gains under 0.01 eV is dropped. That form, and up to two within 0.2 eV of it, were then relaxed with their symmetry held in a large cell of 216 sites at the crystal's own lattice, which chose between them. The resistivity is that of a lone defect in the infinite metal, to all orders in the large cell's self-consistent potential (on 3×3×3 k-points), and is averaged over its equivalent sites and orientations. One at.% is one defect for each 100 of the crystal's atoms. Between the sites, a separate search in that small cell began from the host's own relaxed interstitials, with the guest in the place of a neighbouring host atom. Up to five of its lowest new ends were further starts, and were ranked in the large cell too. One is taken if it's lower by about 0.02 eV or more. At the Li site, a separate search in that small cell began with the guest in holes beside the empty site, or in the place of an unlike neighbour that had moved onto it. A few of its lowest new ends were further starts, and were ranked in the large cell too. One is taken if it's lower by about 0.02 eV or more. At the Li site, a lower form of another sort, with the guest well off that site or a host atom off its own, is given separately, as a pair. Its gain is from the final runs, while the energies of the next lowest ends are the relaxations', so the two can differ. PBEsol, RPBE and LAK take the same structure, scaled to their own volume of the crystal. It's the cold, dilute limit, with no phonons, clusters or Kondo effect, and with no spin–orbit coupling unless that is named.", "our tests": "In our r²SCAN tests on about ten symmetric defects in six good metals, a denser mesh or a smearing of 0.04 eV changed the resistivity by at most 2%, and a cell of half the size by at most 4% (or 5% for one very weak scatterer). On 28 impurities' places, about twice as many fresh starts of the same kinds found nothing lower by more than about 0.01 eV, but other kinds of start often did. The functionals' spread is no bound on the error. Every guest between the sites also had a separate search, which began with it in a host atom's place. That found a lower form for about one in twelve, all in compounds, and their records give that form or tell of it. About half of all the guests between the sites also had a wider search in VASP, which led to a form lower than ours for about 4% of them, so some of the rest probably have one too. Where H, B, C, N, O, F, P, S, Cl or Ar stands for a host atom, it was also searched from farther off that site. That found a lower form or pair at about one site in five, as their records say. Other guests had that search only in a few roomy hosts. About 600 of the searched sites also had a wider search in VASP, which led to a still lower form or pair at about 4% of them, so some of the rest probably have one too.", "lab check": "This method passed its lab check on elemental metals. The main method differed from the measured residual resistivities of 67 solutes and vacancies, in 12 elemental metals, by 30% on average, where our limit for passing is 35%. The 6 vacancies were off by a factor of 1.6 on average (5 too high), and the 12 solutes in cobalt by a factor of 1.6 on average (11 too low). The worst was a magnetic solute, too low by a factor of 4.9 in r²SCAN, but within a quarter in three other functionals. The main method differed from 6 less certain values, among them Ru's only two, by a factor of 2.3 on average. We found no measurement for Rh, Ir or a compound.", "host": {"formula": "Al3Li", "structure": "L12", "space group": "Pm-3m (221)", "a, b and c in r²SCAN, Å": [4.001, 4.001, 4.001]}, "defects": [{"defect": "Cl between the sites, with one or more host atoms displaced", "the added resistivity in the dilute limit, in µΩ·cm per at.%, as a mean over directions": {"r²SCAN": 13.6, "PBEsol": 13.0, "RPBE": 13.1, "LAK": 14.1}, "the methods' range, as % of their mean": 8, "that resistivity from the small cell, in r²SCAN": {"relaxed": 13.6}, "the relaxed defect, in r²SCAN": {"nearest atoms' distances from it, Å (and those of their sites in the perfect crystal)": ["1 Li at 2.09 (3.71)", "1 Li at 2.24 (2.03)", "1 Li at 2.34 (2.28)", "2 Al at 2.47 (2.16)"], "largest move of a host atom, Å": 2.9, "its distance from the nearest site, which is Al's, Å": 1.21, "host atoms that moved over 1 Å": ["Al by 2.90 Å, to 0.08 Å from the nearest site, which is Li's", "Li by 2.54 Å, to 0.89 Å from the nearest site, which is Al's"], "swelling of the crystal at a fixed number of sites, Å³, from the stress": 27.6, "Bader charge, e": -1.16, "host atoms' median Bader charges, e": {"Li": 0.85, "Al": -0.28}}, "search": {"starts": 5, "of which ended in this form": 1, "next lowest ends, in r²SCAN": [{"eV higher, in the large cell": 0.65, "nearest atoms": {"Al": 3, "Li": 2}, "shortest distance, Å": 2.26}, {"eV higher, in the large cell": 0.74, "nearest atoms": {"Li": 1, "Al": 3}, "shortest distance, Å": 2.09}]}, "doubts": ["Some of these results are doubtful; see the notes after them."], "notes_on_the_results": {"doubts": ["A host atom has moved 2.90 Å from its site, so the method is less reliable for it."]}}, {"defect": "Cl bound to a vacancy on the Li site", "the added resistivity in the dilute limit, in µΩ·cm per at.%, as a mean over directions": {"r²SCAN": 9.12, "PBEsol": 8.91, "RPBE": 8.87, "LAK": 9.32}, "the methods' range, as % of their mean": 5, "that resistivity from the small cell, in r²SCAN": {"relaxed": 8.99, "with the host's atoms left on their sites": 8.73}, "the relaxed defect, in r²SCAN": {"nearest atoms' distances from it, Å (and those of their sites in the perfect crystal)": ["3 Al at 2.35 (2.05)"], "largest move of a host atom, Å": 0.31, "distance from the site's middle, Å": 1.06, "swelling of the crystal at a fixed number of sites, Å³, from the stress": 16.4, "Bader charge, e": -1.21, "host atoms' median Bader charges, e": {"Li": 0.85, "Al": -0.28}}, "search": {"starts": 2, "of which ended in this form": 2}, "doubts": ["Some of these results are doubtful; see the notes after them."], "notes_on_the_results": {"doubts": ["In r²SCAN it's only metastable, since the same atoms are 0.96 eV lower as a pair: Cl at a vacancy of Al, near Al on the Li site."]}}, {"defect": "Cl on the Al site", "the added resistivity in the dilute limit, in µΩ·cm per at.%, as a mean over directions": {"r²SCAN": 12.5, "PBEsol": 11.8, "RPBE": 11.9, "LAK": 13.1}, "the methods' range, as % of their mean": 11, "that resistivity from the small cell, in r²SCAN": {"relaxed": 12.4, "with the host's atoms left on their sites": 11.8}, "the relaxed defect, in r²SCAN": {"nearest atoms' distances from it, Å (and those of their sites in the perfect crystal)": ["2 Li at 2.41 (2.43)", "2 Al at 2.62 (2.43)"], "largest move of a host atom, Å": 0.19, "distance from the site's middle, Å": 0.62, "swelling of the crystal at a fixed number of sites, Å³, from the stress": 12.5, "Bader charge, e": -1.04, "host atoms' median Bader charges, e": {"Li": 0.85, "Al": -0.28}}, "search": {"starts": 2, "of which ended in this form": 2}, "doubts": ["Some of these results are doubtful; see the notes after them."], "notes_on_the_results": {"doubts": ["Its r²SCAN energy of formation is about 0.3 eV higher than in the small cell, and so may not have converged."]}}], "lower pairs": [{"defect": "Cl at a vacancy of Al, near Al on the Li site", "the added resistivity in the dilute limit, in µΩ·cm per at.%, as a mean over directions": {"r²SCAN": 13.8, "PBEsol": 13.2, "RPBE": 13.2, "LAK": 14.4}, "the methods' range, as % of their mean": 9, "its energy less that of Cl bound to a vacancy on the Li site, which has the same atoms, eV": {"r²SCAN": -0.96, "PBEsol": -0.81, "RPBE": -0.87}, "that resistivity from the small cell, in r²SCAN": {"relaxed": 13.8}, "the relaxed defect, in r²SCAN": {"nearest atoms' distances from it, Å (and those of their sites in the perfect crystal)": ["1 Li at 2.33 (2.28)", "1 Li at 2.43 (2.44)", "2 Al at 2.56 (2.36)"], "largest move of a host atom, Å": 2.82, "distance from the site's middle, Å": 3.46, "its distance from the nearest site, which is Al's, Å": 0.75, "host atoms that moved over 1 Å": ["Al by 2.82 Å, to 0.01 Å from the nearest site, which is Li's"], "swelling of the crystal at a fixed number of sites, Å³, from the stress": 13.0, "Bader charge, e": -1.06, "host atoms' median Bader charges, e": {"Li": 0.85, "Al": -0.28}}, "search": {"starts": 3, "of which ended in this form": 1, "next lowest ends, in r²SCAN": [{"eV higher, in the large cell": 0.98, "nearest atoms": {"Al": 3}, "shortest distance, Å": 2.35}]}, "doubts": ["Some of these results are doubtful; see the notes after them."], "notes_on_the_results": {"doubts": ["Its r²SCAN energy of formation is about 0.3 eV higher than in the small cell, and so may not have converged.", "In r²SCAN the pair is hardly bound, if at all, as its energy is -0.01 eV against two separate defects, Cl on the Al site and Al on the Li site."]}}], "where it sits": {"about": "Each place's energy over the lowest one's, in eV, with any host atom that it replaces returned to the crystal. Vibrations are left out, and this doesn't say how much dissolves. Those of the lower pairs that have a displaced host atom are left out of all this, and can be the lowest near a bound. The energies depend on the host's chemical potentials, and are given at the two outer bounds, where one of its own point defects costs nothing. A compound that forms a second phase first can stop an eV or more short of either. A functional is left out if those defects lack it, or if in it they would form by themselves. A place that is lowest at both bounds is lowest at any composition, and otherwise these don't settle it.", "at the bound that is rich in Al": {"between the sites, with one or more host atoms displaced": {"r²SCAN": 0.85, "PBEsol": 0.75, "RPBE": 0.8}, "bound to a vacancy on the Li site": {"r²SCAN": 0.96, "PBEsol": 0.78, "RPBE": 0.84}, "on the Al site": {"r²SCAN": 0.0, "PBEsol": 0.0, "RPBE": 0.0}}, "at the bound that is rich in Li": {"between the sites, with one or more host atoms displaced": {"r²SCAN": 0.98, "PBEsol": 0.86, "RPBE": 0.91}, "bound to a vacancy on the Li site": {"r²SCAN": 1.45, "PBEsol": 1.23, "RPBE": 1.29}, "on the Al site": {"r²SCAN": 0.0, "PBEsol": 0.0, "RPBE": 0.0}}, "halfway between those": {"between the sites, with one or more host atoms displaced": {"r²SCAN": 0.92, "PBEsol": 0.81, "RPBE": 0.85}, "bound to a vacancy on the Li site": {"r²SCAN": 1.21, "PBEsol": 1.01, "RPBE": 1.07}, "on the Al site": {"r²SCAN": 0.0, "PBEsol": 0.0, "RPBE": 0.0}}}, "series": ["The resistivity of Cl between the sites in conductors for wiring", "The resistivity of foreign atoms between the sites of Al3Li", "The resistivity of Cl in place of an atom in conductors for wiring", "The resistivity of foreign atoms on the Li site of Al3Li", "The resistivity of foreign atoms on the Al site of Al3Li", "The resistivity of Cl paired with a vacancy or a displaced atom in conductors for wiring"], "structures, in r²SCAN": {"crystal": {"primitive vectors, Å": [[4.001, 0.0, 0.0], [0.0, 4.001, 0.0], [0.0, 0.0, 4.001]], "atoms, Å": ["Li 0 0 0", "Al 2.0005 2.0005 0", "Al 2.0005 0 2.0005", "Al 0 2.0005 2.0005"], "supercell, in primitive vectors": [[3, 0, 3], [0, 3, 3], [-3, 0, 3]]}, "Cl between the sites, with one or more host atoms displaced": {"place in the crystal, Å": [6.134, -3.201, 8.002], "nearest atoms, from there": ["Cl 0 0 0", "Li -0.395 2.049 0", "Li 2.048 -0.908 0", "Li -2.186 -0.832 0", "Al -0.135 -0.944 -2.274", "Al -0.135 -0.944 2.274", "Al -0.13 -3.024 0", "Al 1.941 1.299 -2.107", "Al 1.941 1.299 2.107", "Al -2.205 1.301 -2.123", "Al -2.205 1.301 2.123", "Al 1.929 3.245 0", "Al -0.111 3.276 -2.154", "Al -0.111 3.276 2.154", "Al 1.852 -2.835 2.009", "Al 1.852 -2.835 -2.009", "Al 3.853 1.215 0", "Al -2.111 -2.825 -1.999", "Al -2.111 -2.825 1.999", "Li -2.34 3.357 0", "Al -0.126 1.193 -3.997", "Al -0.126 1.193 3.997", "Al -4.08 1.227 0", "Al 3.864 -0.794 -2.019", "Al 3.864 -0.794 2.019", "Li 1.907 -0.815 4.035", "Li 1.907 -0.815 -4.035"]}, "Cl bound to a vacancy on the Li site": {"place in the crystal, Å": [0.0, 0.0, 0.0], "nearest atoms, from there": ["Cl 0.614 0.614 0.614", "Al -1.957 -1.957 0.037", "Al 0.037 -1.957 -1.957", "Al -1.957 0.037 -1.957", "Al 2.057 -0.007 -2.078", "Al -0.007 2.057 -2.078", "Al 2.057 -2.078 -0.007", "Al -0.007 -2.078 2.057", "Al -2.078 2.057 -0.007", "Al -2.078 -0.007 2.057", "Al 2.182 2.182 -0.174", "Al 2.182 -0.174 2.182", "Al -0.174 2.182 2.182", "Li 0.011 0.011 -3.992", "Li 0.011 -3.992 0.011", "Li -3.992 0.011 0.011", "Li 4.041 -0.024 -0.024", "Li -0.024 -0.024 4.041", "Li -0.024 4.041 -0.024", "Al 3.978 1.971 1.971", "Al 1.971 1.971 3.978", "Al 1.971 3.978 1.971", "Al -1.976 -1.976 -3.975", "Al -1.976 -3.975 -1.976", "Al -3.975 -1.976 -1.976"]}, "Cl on the Al site": {"place in the crystal, Å": [2.0, 2.0, 0.0], "nearest atoms, from there": ["Cl 0 0.622 0", "Li 1.973 -1.972 0", "Li -1.973 -1.972 0", "Li 1.993 1.983 0", "Li -1.993 1.983 0", "Al 0 -2.047 2.109", "Al 0 -2.047 -2.109", "Al 2.101 -0.045 -2.159", "Al 2.101 -0.045 2.159", "Al -2.101 -0.045 2.159", "Al -2.101 -0.045 -2.159", "Al 0 2.104 -2.163", "Al 0 2.104 2.163", "Al 0 -3.943 0", "Al 3.966 -0.014 0", "Al -3.966 -0.014 0", "Al 0 0.013 3.979", "Al 0 0.013 -3.979", "Al 0 4.071 0", "Al 3.997 2.001 2.006", "Al 1.997 4.004 1.998", "Al -3.997 2.001 -2.006", "Al -1.997 4.004 -1.998", "Al -1.997 4.004 1.998", "Al 3.997 2.001 -2.006", "Al 1.997 4.004 -1.998", "Al -3.997 2.001 2.006"]}, "Cl at a vacancy of Al, near Al on the Li site": {"place of the site that lost its atom, Å": [0.0, 0.0, 0.0], "nearest atoms, from there": ["Al 0.001 0.015 0", "Al 1.979 -1.97 0", "Al -1.976 2.001 0", "Al -1.996 -1.994 0", "Al -0.024 1.979 2.05", "Al -0.024 1.979 -2.05", "Al 1.923 -0.081 2.107", "Al 1.923 -0.081 -2.107", "Al -2.023 -0.011 -2.014", "Al -2.023 -0.011 2.014", "Al -0.034 -2.036 -2.023", "Al -0.034 -2.036 2.023", "Cl 2.746 2.098 0", "Li 3.998 0.011 0", "Li 0.012 3.998 0", "Li 0.001 -4.011 0", "Li -4.014 0.006 0", "Li -0.036 -0.022 4.052", "Li -0.036 -0.022 -4.052", "Al 2.01 1.999 3.967", "Al 2.01 1.999 -3.967", "Al 3.991 -1.989 -2", "Al 3.991 -1.989 2", "Al -2.001 1.996 3.993", "Al -2.001 1.996 -3.993", "Al 1.947 4.106 -2.149", "Al 1.947 4.106 2.149", "Al 4.113 2.002 -2.16", "Al 4.113 2.002 2.16", "Li 4.028 4.048 0", "Al 6.103 2.002 0"]}}, "run_times": ["r²SCAN relaxation of the perfect crystal in our DFT code (4 atoms): 8 s on 8 vCPUs (AMD EPYC).", "r²SCAN relaxations from several starts, without symmetry, in our DFT code, 5 runs (64 to 65 atoms): 88 to 464 s each on 16 vCPUs (AMD EPYC, Intel Xeon 6975P-C).", "r²SCAN relaxation in our DFT code, 6 runs (216 to 217 atoms): 153 to 760 s each on 16 vCPUs (AMD EPYC 9R45, Intel Xeon, Intel Xeon 6975P-C).", "r²SCAN search for lower electronic states in our DFT code, 4 runs (64 to 65 atoms): 79 to 190 s each on 16 vCPUs (AMD EPYC, AMD EPYC 9755, Intel Xeon).", "PBEsol stresses of the perfect crystal, for its volume, in our DFT code (4 atoms): 7 s on 8 vCPUs (Intel Xeon).", "PBEsol search for lower electronic states in our DFT code, 4 runs (64 to 65 atoms): 47 to 120 s each on 16 vCPUs (AMD EPYC, AMD EPYC 9755, Intel Xeon 6975P-C).", "RPBE stresses of the perfect crystal, for its volume, in our DFT code (4 atoms): 6 s on 8 vCPUs (Intel Xeon).", "RPBE search for lower electronic states in our DFT code, 4 runs (64 to 65 atoms): 65 to 139 s each on 16 vCPUs (AMD EPYC, Intel Xeon, Intel Xeon 6975P-C).", "r²SCAN residual resistivity in our DFT code, 10 runs (64 to 217 atoms): 49 to 372 s each on 16 vCPUs (AMD EPYC, AMD EPYC 9R45, Intel Xeon, Intel Xeon 6975P-C, Intel Xeon Platinum 8488C).", "PBEsol residual resistivity in our DFT code, 4 runs (216 to 217 atoms): 148 to 426 s each on 16 vCPUs (AMD EPYC, AMD EPYC 9755, Intel Xeon 6975P-C).", "RPBE residual resistivity in our DFT code, 4 runs (216 to 217 atoms): 138 to 524 s each on 16 vCPUs (AMD EPYC 9755, AMD EPYC 9R45, Intel Xeon).", "LAK stresses of the perfect crystal, for its volume, in our DFT code (4 atoms): 9 s on 8 vCPUs (Intel Xeon).", "LAK residual resistivity in our DFT code, 4 runs (216 to 217 atoms): 195 to 494 s each on 16 vCPUs (AMD EPYC, AMD EPYC 9755, Intel Xeon).", "r²SCAN single point on the perfect supercell in our DFT code, 2 runs (64 to 216 atoms): 6 to 24 s each on 16 vCPUs (AMD EPYC, Intel Xeon).", "PBEsol single point on the perfect supercell in our DFT code (216 atoms): 15 s on 16 vCPUs (Intel Xeon).", "RPBE single point on the perfect supercell in our DFT code (216 atoms): 13 s on 16 vCPUs (Intel Xeon).", "r²SCAN stresses of the perfect crystal, for its volume, in our DFT code (4 atoms): 8 s on 8 vCPUs (Intel Xeon)."]}